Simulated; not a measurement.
{"formula": "GdAgSi", "space_group": "P-62m", "property": "barrier to an atom's migration", "of": {"atom": "Gd", "mechanism": "vacancy", "path": "the easiest"}, "method": {"name": "r²SCAN in a supercell, on paths from nudged elastic bands in the learned potential PET-OMat", "program": "The DFT code, with UPET 0.3.1 and ASE 3.30 for the paths", "known_error": ""}, "notes": ["The barrier is the least energy, above the lowest form of one isolated vacancy, at which the hops that were found join into an endless path. The energy to make the vacancy, its binding to other defects, and zero-point motion are left out.", "The supercell has 108 atoms and repeats every 12.7 Å, with the crystal's lattice held. The vacancy is neutral, since the crystal is a metal.", "The potential's own figures and the size corrections come from structures that the learned potential PET-OMat relaxed and DFT didn't. The potential was trained on PBE.", "Only hops between Gd's own sites were tried, though in an alloy a path through another element's may be lower.", "Each energy has its own size correction, for the strain between the defect and its periodic copies, which the potential finds in a cell of 324 atoms.", "For such a defect a potential can be much farther from DFT than for a simple ion in a salt. PET-OMat takes no spins as input, and learned mostly from parallel ones.", "The search follows a limited number of forms and hops, and can miss a lower path.", "Fixed settings of the search for hops, unless a run says otherwise: BFGS relaxes the defect's forms to 0.015 eV/Å or for 150 steps, whichever comes first. Each hop is first relaxed halfway along, in up to 5 of the roomiest ways past the atoms in between. Only hops that may bear on a barrier, and a few more, get a band, by one of those ways. Another way gets one only if its middle lies below that band's top, so a lower way can be missed. A band starts with 5 to 9 images between its ends, and has springs of 1 eV/Å² and the improved tangent. FIRE moves it to 0.3 eV/Å or for 25 steps, and then, with its top image climbing and looser limits for the others, to 0.04 eV/Å or for 80 steps. A band that passes a resting place is split there. A top image that hasn't settled is then moved on its own, by BFGS. A hop is given up if its ends relax to other places, if over 0.12 eV/Å is left on its top image, or if an atom jumps over 2.2 Å between images. In a larger cell BFGS relaxes each form and saddle to 0.01 eV/Å or for 110 steps, with a saddle kept from moving along its unstable mode, or along its band if none is found. It counts as lost there if its fastest atom's distance to one of its 4 nearest neighbours changes by over 0.3 Å. Any band still running 120 minutes into the search is stopped, and so is any relaxation at 180 minutes.", "Fixed settings of the denser bands in PET-OMat: up to 12 hops that still have no saddle, and may decide the easiest path or the barrier that was asked for, get such bands from two starts, and keep the lower. Those have 7 to 35 images between their ends, whatever number the run has set, and springs of 5 eV/Å². FIRE moves them whole for up to 250 steps, and only then do their top images climb, by BFGS. They are given up 220 minutes into the search, and in this potential the search's other two limits on time are 180 minutes longer than usual.", "Fixed settings of DFT's correction of a hop: it takes up to 10 quasi-Newton steps, which start from the potential's force constants and move no atom over 0.2 Å. They end once the next is predicted to change the energy by under 0.02 eV, or 0.06 after the last that is allowed, and that change is added. A saddle whose first forces reach 0.15 eV/Å (rms) is also tested by a step off it, if any step is left.", "The remaining notes are on the crystal's structure and ground state.", "r²SCAN can choose the wrong magnetic order in a metal."], "caution": "The crystal's structure or ground state is in some doubt; see the notes after the results.", "values": {"barrier_eV": 2.03, "path_crosses_the_crystal": "in the ab plane", "hops_calculated_in_DFT": [{"between": "two Gd sites", "length_Å": 3.69, "direction": "in the ab plane", "saddle_above_the_lowest_form_eV": 2.03}], "neighbours_of_the_moving_atom": {"at_the_limiting_saddle": "3 Si at 2.79 to 2.88 Å and 2 Ag at 2.86 Å", "nearest_other_atom_there": "Gd at 3.56 Å", "nearest_Si_there_had_they_not_moved": "2.57 to 2.69 Å", "nearest_Si_when_it_is_on_its_lattice_site": "5 at 2.96 to 3.00 Å"}, "size_correction_in_the_barrier_eV": -0.04, "by_the_learned_potential_alone": {"barrier_eV": 2.04, "energies_along_the_limiting_hop_without_size_correction_eV": [0.0, 0.3, 1.05, 1.77, 2.08, 1.72, 0.99, 0.3, 0.0], "limiting_hop_bows_by_Å": 0.4}}, "structure": {"cell": {"a": 7.087, "c": 4.226}, "sites": [["Gd", "3f", 0.4173, 0, 0], ["Ag", "3g", 0.7512, 0, 0.5], ["Si", "1a", 0, 0, 0], ["Si", "2d", "1/3", "2/3", 0.5]], "relaxed_in": "r²SCAN", "starting_structure": "a calculated one from the Materials Project"}, "ground_state": {"method": "r²SCAN", "program": "dft", "energy_above_hull_meV_per_atom": 0, "magnetic_order": "antiferromagnetic", "kind_of_order_is_decided_in_this_method": false}, "notes_on_the_results": {"notes": ["The supercell's net moment is 7.3 μB with the vacancy at rest, and 7.4 at the saddle, where the moving Gd has 7.0. Each was started from one pattern of spins, and other states of the spins or orbitals, which weren't searched, could shift the barrier. Hops that differ only in the spins of their two sites count as one, so another of them may be lower.", "On the potential's vacancy and saddle, r²SCAN found forces of 0.05 eV/Å (rms). Relaxing them in r²SCAN moved atoms by up to 0.08 Å. That took 1 step for the vacancy and 1 step for the saddle.", "Of 4 candidate hops, the potential has a finished band for 2. The search dropped 1 of the 4 beforehand, for lying over about 5 eV halfway or for sliding to another resting place. With no correction for the cell's size, it has the limiting hop's top at 2.08 eV. The lowest hop that this calculation left to the potential is one of 4.23 Å along c, with its top at 3.29 eV. Those with no finished band include one of 5.12 Å along ⟨1 −1 0⟩, whose roughly relaxed middle lies at 4.74 eV.", "Joining hops into one network in all three directions takes 3.18 eV, by a calculation that rests partly on structures which only the potential relaxed.", "In the supercell the potential has 2.08 eV for the saddle that limits its own easiest path, and on the same structures, with no atom moved, a second potential, MACE-MPA-0, has 1.99 eV.", "The remaining notes are on the crystal's structure and ground state.", "Learned potentials relaxed some other structures of this formula and put them higher, and DFT didn't calculate them, so one may still be lower.", "The magnetic order is undecided, since the lowest states are too close to rank with confidence."]}, "run_times": {"this_property": ["The learned potential PET-OMat, relaxations and nudged elastic bands for a vacancy's hops, then single points of the smaller cell in MACE-MPA-0 (107 atoms, at least 2 paths, minima and saddles relaxed again with 323 atoms): 1.9 min on 16 vCPUs (AMD EPYC).", "The learned potential PET-OMat, finite-difference Hessian to precondition DFT's steps, 2 runs (107 atoms): 73 to 74 s each on 4 vCPUs (AMD EPYC).", "r²SCAN single point, 4 runs (107 atoms, 36 k-points, spin-polarised): 8.1 to 18 min each on 16 vCPUs, summing to 50 min.", "Together these used 14 vCPU-hours."]}}